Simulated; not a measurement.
{"reaction": "Rh(iPr-amd)(CO)2 + NH3 → Rh(NH2)(CO)2 + HiPr-amd", "what": "Exchange of iPr-amd in dicarbonyl(N,N'-diisopropylacetamidinato)rhodium with NH3, in the gas", "ligands": {"iPr-amd": "N,N'-diisopropylacetamidinato", "CO": "carbonyl", "NH2": "amido"}, "about": "Each species is calculated as one uncharged molecule in vacuum, in its lowest form found, whatever its form in a real solid, liquid or vapour. Molecules are chosen to fill series, and some have never been made.", "series": ["Exchange of X in Rh(CO)2X with NH3, in the gas"], "method": {"program": "The DFT code, in Gaussian basis sets, with all electrons and scalar relativity (X2C).", "structures": "Shapes, conformers and spins were searched with the learned potential OrbMol-v2. The lowest few of each spin were then relaxed in PBE0-D3(BJ), which also gave the harmonic vibrations. That used x2c-TZVPPall on C and H, and the energies' basis on other atoms.", "energies": "Single points on those structures, each with a search for lower electronic states, in x2c-TZVPPall (quadruple zeta from K on) with added diffuse functions, and with no counterpoise correction. Open shells are unrestricted, and so is a singlet where that lowers it. Each species has the spin that is lowest in ωB97M-V, which is the main method. ωB97M(2) is a double hybrid. Its second-order term can fail badly for a partly filled d shell, above all in the first row.", "CCSD(T)": "On restricted Hartree–Fock orbitals, in x2c-TZVPPall, plus MP2's change on going to x2c-QZVPPall with added diffuse functions. Hf to Hg instead have cc-pwCVTZ-PP and cc-pwCVQZ-PP, with core potentials. The valence is correlated, with any shells just under it, and the rest is frozen. It isn't extrapolated to a complete basis.", "thermal_terms": "An ideal gas at 1 bar, of rigid rotors with PBE0-D3(BJ)'s unscaled harmonic vibrations. The entropy of modes under about 100 cm⁻¹ is damped by Grimme's formula. Only one conformer counts, so entropies and free energies of floppy molecules are rough. All the methods share these terms, and the spin–orbit shift.", "charges_and_bond_orders": "Intrinsic charges and spin populations come from the DFT code's own form of intrinsic atomic orbitals, and bond orders are Wiberg–Mayer indices in similar orbitals.", "spin_orbit_coupling": "Its shift is that of self-consistent two-component PBE0, in a triple-zeta basis with spin–orbit core potentials on heavy atoms. A light degenerate radical has its first-order lowering instead, and a free F, Cl or Br atom has its hydride's shift plus that lowering (an atom's from the DFT code's built-in PBE atom)."}, "check_against_measurements": "This reaction counts as unchecked, as the check had too few cases like it. On 30 measured exchange enthalpies (nearly all the mean, per ligand, of replacing all of a centre's halides, methyls or hydrides with HF or water), ωB97M-V is off by a mean of 5 kJ/mol (11%), and passes the marks that were set beforehand.", "check_of_the_search": "Of 139 random reactions that were searched again, with 2.5 times the effort and other random starts, 0 of 263 species and 2 of 32 saddles came out over 4 kJ/mol lower. The largest fall in a barrier was 41 kJ/mol (13%). The reaction enthalpies moved by a mean of 0.1 kJ/mol (0.04%). That leaves out 1 whose repeat hadn't ended.", "products_less_reactants": {"enthalpy_at_298_K_kJ_per_mol": {"ωB97M-V": 143.8, "PBE0-D3(BJ)": 137.2, "r²SCAN-D4": 135.9, "ωB97M(2)": 156.1, "CCSD(T)": 152.9}, "agreement": "The 5 values agree on its sign. They span 20 kJ/mol, or 14% of ωB97M-V's.", "its_parts_kJ_per_mol": {"ωB97M-V electronic energy": 144.1, "spin–orbit shift": 0.0, "PBE0-D3(BJ) zero-point energy": 3.4, "heating to 298 K": -3.7}, "PBE0-D3(BJ)_entropy_at_298_K_J_per_mol_K": 56, "ωB97M-V_Gibbs_energy_at_1_bar_kJ_per_mol": {"298 K": 127, "500 K": 113, "700 K": 99}, "D3(BJ)_dispersion's_part_of_PBE0's_value_kJ_per_mol": 18.4}, "barrier": {"path": "One step, in the reactant's spin, in which one molecule of the co-reactant binds to the centre, and passes a hydrogen to the leaving ligand's donor atom. No other mechanism was searched, and one may be faster. Any complex of the two reactants isn't calculated here. Where a Lewis acid meets a base such as NH3 or H2O, the barrier from their complex can be higher by 100 kJ/mol or more.", "search": "It's the lowest found in 32 tries with the learned potential OrbMol-v2, refined in PBE0-D3(BJ). Only the potential's own saddle, which lies close by, was followed downhill to both sides.", "check_against_measurements": "This kind of step is unchecked, as the check had no such case. A check on 9 measured activation energies (of β-hydride elimination from alkyls of B, Al and Ga, and of the decay of SiH4, Si2H6 and GeH4) missed its marks, as only 5 gave a saddle in PBE0. With ωB97M-V added for such saddles, 9 of the same cases give one, and ωB97M-V is off by a mean of 10 kJ/mol (6.3%), and most on Si2H6, whose saddle lies under its products. Its changes between like molecules are 83% off, and too few are clear for a verdict.", "notes": ["In enthalpy the saddle lies below the separate products, so parting those takes more than this barrier."], "from_the_separate_reactants_to_the_saddle_without_tunnelling": {"enthalpy_at_298_K_kJ_per_mol": {"ωB97M-V": 11.4, "PBE0-D3(BJ)": 0.9, "r²SCAN-D4": -1.0, "ωB97M(2)": 13.2, "CCSD(T)": 12.5}, "agreement": "The 5 values leave its sign open, as at least one is within 4 kJ/mol of zero. They span 14 kJ/mol, or 124% of ωB97M-V's.", "its_parts_kJ_per_mol": {"ωB97M-V electronic energy": 16.9, "spin–orbit shift": 0.0, "PBE0-D3(BJ) zero-point energy": 0.7, "heating to 298 K": -6.2}, "PBE0-D3(BJ)_entropy_at_298_K_J_per_mol_K": -163, "ωB97M-V_Gibbs_energy_at_1_bar_kJ_per_mol": {"298 K": 60, "500 K": 92, "700 K": 124}, "D3(BJ)_dispersion's_part_of_PBE0's_value_kJ_per_mol": -11.2}, "saddle_in_PBE0-D3(BJ)": {"imaginary_wavenumber_cm⁻¹": 1107, "breaking": [{"bond": "N–H", "length_Å": 1.279, "order": 0.45}, {"bond": "Rh–N", "length_Å": 3.12, "order": 0.0}], "forming": [{"bond": "N–H", "length_Å": 1.281, "order": 0.43}, {"bond": "Rh–N", "length_Å": 2.081, "order": 0.42}], "moving_hydrogen's_intrinsic_charge_e": 0.29, "centre's_intrinsic_charge_e": 0.45, "atoms_Å": "Rh 0.000 0.000 0.000; C -1.604 -2.343 4.164; C -0.269 -1.607 4.188; C -0.377 -0.333 5.013; N 0.154 -1.251 2.854; C 0.820 -2.045 2.044; C 1.320 -3.383 2.530; N 1.071 -1.637 0.804; C 2.071 -2.340 0.008; C 2.928 -1.340 -0.753; C 1.469 -3.368 -0.941; H -2.367 -1.710 3.707; H -1.928 -2.605 5.174; H -1.542 -3.261 3.576; H 0.474 -2.249 4.677; H -0.690 -0.559 6.033; H 0.581 0.188 5.053; H -1.113 0.343 4.573; H 2.313 -3.278 2.975; H 0.661 -3.784 3.295; H 1.386 -4.109 1.725; H 2.747 -2.871 0.686; H 3.698 -1.855 -1.331; H 2.315 -0.754 -1.442; H 3.417 -0.646 -0.067; H 0.906 -2.888 -1.742; H 2.258 -3.962 -1.407; H 0.792 -4.046 -0.420; C -0.690 -0.935 -1.436; O -1.203 -1.450 -2.315; C -0.848 1.510 -0.611; O -1.350 2.468 -0.969; N 0.582 0.979 1.741; H 0.274 -0.042 2.448; H 1.581 1.138 1.773; H 0.127 1.854 1.960"}}, "rates": {"method": "Transition-state theory for this one path, with no tunnelling or recrossing, for a free precursor molecule in 100 Pa of the co-reactant. It's capped where the step or its reverse would outrun the collisions of hard spheres 5 Å across. Where the two bind by over about 90 kJ/mol, most of the precursor can be held as their complex, and reacts more slowly than this. It's the forward rate alone, in the high-pressure limit, so a small molecule at a reactor's pressure can be far slower, and a surface far faster. The rates aren't checked against measurements, and an error of 10 kJ/mol changes one 8-fold at 300 °C. The methods share their entropies, whose error can be tenfold too, and isn't in the spread.", "200 °C": {"log10_of_the_rate_per_s": {"ωB97M-V": -6.1, "PBE0-D3(BJ)": -5.4, "r²SCAN-D4": -5.2, "ωB97M(2)": -7.5, "CCSD(T)": -7.1}, "spread_across_methods_in_powers_of_ten": 2.2, "in_ωB97M-V": {"set_by": "the products' parting", "ΔH_kJ_per_mol": 143, "log10_of_the_prefactor_of_exp(−ΔH/RT)_per_s": 9.7}}, "300 °C": {"log10_of_the_rate_per_s": {"ωB97M-V": -3.3, "PBE0-D3(BJ)": -2.7, "r²SCAN-D4": -2.6, "ωB97M(2)": -4.4, "CCSD(T)": -4.1}, "spread_across_methods_in_powers_of_ten": 1.8, "in_ωB97M-V": {"set_by": "the products' parting", "ΔH_kJ_per_mol": 143, "log10_of_the_prefactor_of_exp(−ΔH/RT)_per_s": 9.8}}, "400 °C": {"log10_of_the_rate_per_s": {"ωB97M-V": -1.3, "PBE0-D3(BJ)": -0.8, "r²SCAN-D4": -0.7, "ωB97M(2)": -2.3, "CCSD(T)": -2.0}, "spread_across_methods_in_powers_of_ten": 1.6, "in_ωB97M-V": {"set_by": "the products' parting", "ΔH_kJ_per_mol": 143, "log10_of_the_prefactor_of_exp(−ΔH/RT)_per_s": 9.8}}}, "species": [{"species": "Rh(iPr-amd)(CO)2", "name": "dicarbonyl(N,N'-diisopropylacetamidinato)rhodium", "formula": "C10H17N2O2Rh", "spin": "singlet", "spins_tried": ["singlet", "triplet"], "starts_relaxed": {"by the learned potential": 38, "by DFT, until clearly higher": 4}, "in_PBE0-D3(BJ)": {"bonds_to_the_centre": [{"ligand": "iPr-amd", "count": 1, "binds": "by 2 of its 2 possible donor atoms", "distances_Å": {"Rh–N": [2.068, 2.072]}, "sum_of_those_bonds'_orders": 0.78, "ligand's_intrinsic_charge_e": -0.33}, {"ligand": "CO", "count": 2, "distances_Å": {"Rh–C": 1.844}, "bond_order": 1.02, "relaxed_force_constant_N_per_m": 331, "ligand's_intrinsic_charge_e": -0.06}], "angles_degrees": {"C–Rh–C": [90], "C–Rh–N": [103, 104, 167], "N–Rh–N": [63]}, "centre's_charge_e": {"intrinsic": 0.45, "Bader": 0.65}, "dipole_moment_D": 3.99, "highest_filled_level_eV": -5.89, "orbital_gap_eV": 4.61, "zero_point_energy_kJ_per_mol": 687.0, "entropy_at_298_K_J_per_mol_K": 575, "strongest_harmonic_infrared_bands_[cm⁻¹,km/mol]": [[1552, 169], [1568, 259], [2090, 955], [2155, 689], [3130, 107]], "atoms_Å": "Rh 0.000 0.000 0.000; C -1.560 -0.510 3.406; C -0.092 -0.818 3.168; C 0.799 0.310 3.671; N 0.125 -1.077 1.766; C 1.068 -1.860 1.266; C 1.974 -2.749 2.055; N 1.112 -1.743 -0.054; C 2.157 -2.290 -0.885; C 3.314 -1.311 -1.045; C 1.582 -2.685 -2.233; H -1.851 0.403 2.881; H -1.756 -0.362 4.469; H -2.188 -1.323 3.042; H 0.147 -1.725 3.734; H 0.619 0.511 4.729; H 1.855 0.064 3.541; H 0.597 1.225 3.109; H 2.994 -2.359 2.037; H 1.658 -2.828 3.092; H 1.996 -3.748 1.621; H 2.543 -3.198 -0.405; H 4.105 -1.736 -1.666; H 2.964 -0.391 -1.520; H 3.742 -1.043 -0.077; H 1.185 -1.808 -2.749; H 2.350 -3.130 -2.868; H 0.768 -3.400 -2.111; C 0.151 0.651 -1.719; O 0.260 1.053 -2.781; C -1.026 1.466 0.452; O -1.646 2.379 0.738"}}, {"species": "NH3", "name": "ammonia", "formula": "H3N", "smiles": "N", "spin": "singlet"}, {"species": "Rh(NH2)(CO)2", "name": "amidodicarbonylrhodium", "formula": "C2H2NO2Rh", "spin": "singlet", "spins_tried": ["singlet", "triplet"], "starts_relaxed": {"by the learned potential": 30, "by DFT, until clearly higher": 10}, "in_PBE0-D3(BJ)": {"bonds_to_the_centre": [{"ligand": "NH2", "count": 1, "distances_Å": {"Rh–N": 1.913}, "bond_order": 0.77, "relaxed_force_constant_N_per_m": 336, "ligand's_intrinsic_charge_e": -0.37}, {"ligand": "CO", "count": 1, "distances_Å": {"Rh–C": 1.864}, "bond_order": 0.95, "relaxed_force_constant_N_per_m": 261, "ligand's_intrinsic_charge_e": -0.06}, {"ligand": "CO", "count": 1, "distances_Å": {"Rh–C": 1.802}, "bond_order": 1.15, "relaxed_force_constant_N_per_m": 377, "ligand's_intrinsic_charge_e": 0.0}], "angles_degrees": {"C–Rh–C": [87], "C–Rh–N": [117, 156]}, "centre's_charge_e": {"intrinsic": 0.44, "Bader": 0.58}, "dipole_moment_D": 1.39, "highest_filled_level_eV": -6.97, "orbital_gap_eV": 4.74, "zero_point_energy_kJ_per_mol": 111.6, "entropy_at_298_K_J_per_mol_K": 357, "strongest_harmonic_infrared_bands_[cm⁻¹,km/mol]": [[539, 30], [637, 65], [693, 53], [2097, 1029], [2166, 556]], "atoms_Å": "Rh 0.000 0.000 0.000; N 0.375 -0.938 -1.624; H 0.555 -1.933 -1.669; H 0.795 -0.507 -2.438; C -1.063 0.860 1.266; O -1.723 1.383 2.032; C 1.394 0.352 1.086; O 2.290 0.566 1.759"}}, {"species": "HiPr-amd", "name": "N,N'-diisopropylacetamidine", "formula": "C8H18N2", "smiles": "CC(=NC(C)C)NC(C)C", "spin": "singlet"}], "run_times": ["search over shapes, conformers and spins, with the learned potential OrbMol-v2, 4 runs (4 to 32 atoms): 11 to 472 s each on 4 vCPUs (AMD EPYC).", "PBE0-D3(BJ) relaxations and vibrations, in the DFT code, 2 runs (28 to 32 atoms): 95 to 1,221 s each on 16 vCPUs (AMD EPYC).", "single points in four functionals, with PBE0's charges and bond orders, in the DFT code, 3 runs (28 to 36 atoms): 60 to 378 s each on 16 vCPUs (AMD EPYC).", "PBE0-D3(BJ) relaxations and vibrations, in the DFT code, 2 runs (4 to 8 atoms): 7 to 1,640 s each on 4 vCPUs (AMD EPYC).", "single points in four functionals, with PBE0's charges and bond orders, in the DFT code, 2 runs (4 to 8 atoms): 15 to 110 s each on 4 vCPUs (AMD EPYC).", "PBE0 single points without and with spin–orbit coupling, in the DFT code, 2 runs (32 to 36 atoms): 27 to 45 s each on 16 vCPUs (AMD EPYC).", "CCSD(T) in a triple-zeta basis, and MP2 in a quadruple-zeta one, in the DFT code, 3 runs (28 to 36 atoms): 29 to 117 s each on one H200.", "PBE0 single points without and with spin–orbit coupling, in the DFT code, 2 runs (4 to 8 atoms): 3 to 9 s each on 4 vCPUs (AMD EPYC).", "CCSD(T) in a triple-zeta basis, and MP2 in a quadruple-zeta one, in the DFT code (4 atoms): 3 s on 4 vCPUs (AMD EPYC).", "CCSD(T) in a triple-zeta basis, and MP2 in a quadruple-zeta one, in the DFT code (8 atoms): 34 s on 16 vCPUs (AMD EPYC).", "PBE0 single points without and with spin–orbit coupling, in the DFT code (28 atoms): 14 s on 8 vCPUs (AMD EPYC).", "search for the saddle point, with the learned potential OrbMol-v2 (36 atoms): 988 s on 4 vCPUs (AMD EPYC).", "PBE0-D3(BJ) saddle search and vibrations, in the DFT code (36 atoms): 338 s on 16 vCPUs (AMD EPYC)."]}